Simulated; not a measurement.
{"formula": "CeAl2CmO6", "space_group": "Imm2", "property": "refractive index and optical absorption", "method": {"name": "r²SCAN+U by independent particles, moved to HSE06's gap, without excitons, local fields, phonons or spin–orbit coupling", "program": "dft", "known_error": "We have no test on magnets, and in our tests on 54 other crystals with direct gaps over 1.2 eV, it missed the refractive index measured below the gap by 3% on average."}, "notes": ["Spin–orbit coupling, which is left out, splits a partly filled f shell, and may change the gap and this spectrum markedly.", "The onsets share the error of HSE06's gap. We have no test on such magnets, and in our tests on four magnetic dioxides of actinides HSE06 missed the measured gap by 0.3 eV on average.", "Coordinates of k are in the reciprocal axes of the conventional cell.", "The remaining notes are on the crystal's structure and ground state.", "Nearly all the compounds of Cm from which the hull is built are copies of like elements' compounds, so a missing competing phase is likelier than usual.", "An order of f orbitals can distort a crystal far more here than it really does.", "In our tests on UO₂, CeO₂ and CeF₃, the gap in r²SCAN+U was about 1 to 3 eV too narrow (against the measured gaps in Chen and Kaltsoyannis, J. Phys. Chem. C 126, 11426, 2022; Lukens et al., Chemical Science, 2023; and Itoh et al., Journal of Luminescence, 2009).", "r²SCAN+U can choose the wrong magnetic order, or give one to a crystal that really has none."], "caution": "Some of these results are doubtful; see the notes after them.", "structure": {"cell": {"a": 5.317, "b": 7.512, "c": 5.343}, "sites": [["Ce", "2a", 0, 0, 0], ["Al", "4d", 0, 0.2501, 0.4987], ["Cm", "2b", 0, 0.5, 0.992], ["O", "2a", 0, 0, 0.5535], ["O", "2b", 0, 0.5, 0.4375], ["O", "8e", 0.2472, 0.2807, 0.7522]], "relaxed_in": "r²SCAN+U (U = 1 eV on Ce)", "starting_structure": "a guess, made by putting other elements into another crystal's structure, with its cell estimated from like compounds, by learned potentials and a fit to DFT's volumes"}, "values": {"refractive_index_at_long_wavelengths": 2.0, "electronic_permittivity": 3.99, "refractive_index_at_589_nm": 2.03, "refractive_index_at_589_nm_by_polarisation": {"along a": 2.02, "along b": 2.01, "along c": 2.04}, "birefringence_at_long_wavelengths": 0.029, "birefringence_at_589_nm": 0.029, "abbe_number": 51, "onset_of_direct_absorption_at_1_per_μm_eV": 3.9, "onset_above_band_gap_eV": 0.48, "onset_of_direct_absorption_at_10_per_μm_eV": 6.45, "direct_absorption_at_589_nm_per_μm": 0, "efficiency_of_an_ideal_solar_cell_0.5_μm_thick_by_direct_absorption_percent": 0.1}, "ground_state": {"method": "r²SCAN+U", "program": "dft", "energy_above_hull_meV_per_atom": 2, "magnetic_order": "ferrimagnetic"}, "notes_on_the_results": {"notes": ["Every transition is moved up by 1.90 eV, which makes the least direct gap 3.88 eV, as in HSE06. The band gap in HSE06 is 3.43 eV, and without a phonon or the flip of a spin nothing is absorbed between the two.", "The transition across r²SCAN+U's least direct gap, at a point near k = (0.5, 0, 0), is forbidden or nearly so: its Kane energy 2|p|²/m is under 0.01 eV. No transition at that point up to 3.0 eV higher has a mean Kane energy of 1 eV.", "Some polarisation reaches 1 per μm at 3.88 eV, and at 4.10 eV all of them do, a spread of 0.22 eV. By axis, it is first reached at 4.07 eV along a, 3.89 eV along b and 4.06 eV along c. In between, the strongest absorption falls back to 0.76 per μm, at 4.00 eV.", "Up to 11 eV, the mean ε₂, smoothed by 0.1 eV, has a peak of 0.30 at 4.2 eV.", "In a magnet one shift for all transitions is crude, and those within an ion's own shell, which colour many such crystals, are missing. With Cm, spin–orbit coupling could lower the edge by anything from almost nothing to about 1.2 eV, and no value from this spectrum is corrected for that. If p, d or f levels of Cm form a band edge, spin–orbit coupling mixes them, which can brighten a weak or forbidden transition, though not one that parity forbids, and can shrink the spread between polarisations. r²SCAN+U misplaces the f levels of Ce and Cm, so the transitions from or to them are unreliable.", "The order of its spins splits polarisations that the given structure makes alike, so the spread of the onsets is unsure, and the birefringence may owe something to that order.", "The remaining notes are on the crystal's structure and ground state.", "The crystal's relaxation began in space group Cm with 10 atoms in the primitive cell, and ended within 0.03 Å of the higher symmetry of space group Imm2."]}, "run_times": {"this_property": ["HSE06 single point with band energies (10 atoms, 4×4×4 k-mesh, bands at 3 k-points, spin-polarised): 67 s on 16 vCPUs (AMD EPYC).", "r²SCAN+U single point with independent-particle optics, 2 runs (10 atoms, 448 k-points, spin-polarised): 2.7 min (1 k-point for the optics, 38 empty bands) and 12 min (50 empty bands, k·p interpolation between the k-points) on 16 vCPUs (Intel Xeon).", "Together these used 4.3 vCPU-hours."]}}